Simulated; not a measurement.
{"formula": "CrSeBr", "space_group": "P3m1", "property": "effective masses", "method": {"name": "r²SCAN+rVV10 without spin–orbit coupling or phonons, as the bare bands' conductivity masses, averaged over each edge's carriers at 300 K", "program": "The DFT code and BoltzTraP2 26.3.1", "known_error": "We have no test on magnets, whose masses depend strongly on the functional."}, "notes": ["A carrier's mass is the harmonic mean over directions.", "The distance to the next band is the least at one k-point, among the states within 0.1 eV of the edge.", "A density-of-states mass is that of one band with both spins which would hold as many carriers.", "The moments are held in their order, which a real crystal may have lost at 300 K. Another order, even of nearly the same energy, can halve or double a heavy mass.", "Coordinates of k are in the reciprocal axes of the conventional cell.", "The remaining notes are on the crystal's structure and ground state.", "Without a U, the gap in r²SCAN+rVV10 of a compound with moments on an open d shell can be several times too narrow.", "r²SCAN+rVV10 can choose the wrong magnetic order, or give one to a crystal that really has none."], "caution": "The crystal's structure or ground state is in some doubt; see the notes after the results.", "structure": {"cell": {"a": 3.606, "c": 6.159}, "sites": [["Cr", "1a", 0, 0, 0], ["Se", "1b", "1/3", "2/3", 0.2175], ["Br", "1c", "2/3", "1/3", 0.7431]], "relaxed_in": "r²SCAN+rVV10", "starting_structure": "a calculated one from the Alexandria database"}, "values": {"electron_mass_mₑ": 0.96, "electron_masses_by_direction_mₑ": {"in the ab plane": 0.86, "along c": 1.2}, "electron_density_of_states_mass_mₑ": 2.7, "effective_density_of_conduction_states_at_300_K_per_cm3": 1.1e+20, "conduction_bottom_at": "near k = (0.28, 0.28, 0)", "distance_to_the_next_conduction_band_of_its_spin_eV": 0.02, "distance_to_the_conduction_bottom_of_the_other_spin_eV": 0.74, "hole_mass_mₑ": 1.6, "hole_masses_by_direction_mₑ": {"in the ab plane": 2.7, "along c": 0.86}, "hole_density_of_states_mass_mₑ": 2.4, "effective_density_of_valence_states_at_300_K_per_cm3": 9.1e+19, "valence_top_at": "Γ", "distance_to_the_next_valence_band_of_its_spin_eV": 0.45, "distance_to_the_valence_top_of_the_other_spin_eV": 0.41}, "ground_state": {"method": "r²SCAN+rVV10", "program": "dft", "energy_above_hull_meV_per_atom": 0, "magnetic_order": "ferromagnetic"}, "notes_on_the_results": {"notes": ["The remaining notes are on the crystal's structure and ground state.", "The gap depends on the magnetic order: on the k-points of the final runs in r²SCAN+rVV10, an order with opposed spins at +0.9 meV per Cr has a gap about 0.3 eV wider than the given order's."]}, "run_times": {"this_property": ["r²SCAN+rVV10 single point with band energies, 4 runs (3 atoms, 600 k-points, spin-polarised): from 10 s (bands at 2 k-points) to 19 s (bands at 299 k-points) on 4 vCPUs (Intel Xeon), summing to 63 s.", "r²SCAN+rVV10 single point with band energies, 2 runs (3 atoms, 600 k-points, bands at 320 k-points, spin-polarised): 6 to 8 s each on 16 vCPUs.", "BoltzTraP2, band interpolation and Boltzmann transport (3 atoms, 5 bands, 628 irreducible k-points): 20 s on 4 vCPUs (Intel Xeon).", "Together these used 9.3 vCPU-minutes."]}}